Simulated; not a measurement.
{"formula": "La2Rh3PtP4", "space_group": "P-4m2", "property": "orbital make-up of the electronic states", "method": {"name": "r²SCAN, with Löwdin's projections of the states", "program": "our DFT code", "known_error": "In our tests on 61 crystals, our DFT code and VASP agreed within 0.05 eV on a centre and 1 point on a share nine times in ten, but another choice of orbitals often changes a share by 10 to 60% of itself, and typically moves a centre by 0.1 eV, or by 0.3 for an early metal's d and 0.7 for a metal's p."}, "notes": ["Our DFT code projects the states on free atoms' orbitals, made orthogonal by Löwdin's method, and our own script averages over energy, so counts and shares are approximate.", "A shell's centre is the mean energy of the middle 80% of its filled states, over all its element's atoms, and its marks are the means around their 10% and 90% points. Its count includes its share of the bonds, so a formally empty shell has one too.", "Energies are from the Fermi level, and states are counted down to −12 eV, or −17 for La 5d and P 3p. A shell may have gaps between its marks, so its centre is a mean and needn't be a level. Weight in a distant band can pull a mark far out, and the centre too.", "Densities of states are of both spins, and are converged to about 5%, except beside narrow peaks and in dips. Those at the Fermi level are averaged over about 0.1 eV, so beside a steep edge they take in its tail.", "The rest of the states lies in shells that aren't named, such as most elements' outer s, or in no orbital, as between the atoms. Most metals' empty p shells aren't projected on, so their neighbours' counts and shares take in part of that weight.", "The d shell of La is wide enough to take in part of the neighbours' states, so its weight in the filled states and at the Fermi level can be too high.", "The f shell of La is empty in the free atom, so its count is mixed in from other states, and its weight in the filled states and at the Fermi level depends much on the projection.", "These states are calculated without spin–orbit coupling, which would split Pt 5d.", "The remaining notes are on the crystal's structure and ground state.", "The magnetic orders were compared without spin–orbit coupling, which is strong on Rh, and can change which is lowest."], "caution": "The crystal's structure or ground state is in some doubt; see the notes after the results.", "values": {"filled_shells": {"La 5d": {"electrons_per_atom": 2.3, "centre_eV": -3.15, "lower_mark_eV": null, "upper_mark_eV": -0.5}, "La 4f": {"electrons_per_atom": 0.2, "centre_eV": -2.19, "lower_mark_eV": -6.1, "upper_mark_eV": -0.3}, "Rh 4d": {"electrons_per_atom": 8.3, "centre_eV": -3.27, "lower_mark_eV": -5.9, "upper_mark_eV": -1.2}, "Pt 5d": {"electrons_per_atom": 8.9, "centre_eV": -4.09, "lower_mark_eV": -6.0, "upper_mark_eV": -1.8}, "P 3p": {"electrons_per_atom": 3.5, "centre_eV": -4.48, "lower_mark_eV": -6.8, "upper_mark_eV": -1.0}}, "states_at_the_fermi_level_per_eV_per_atom": 0.45, "mean_states_per_eV_per_atom_in_ranges_from_the_fermi_level": {"−1.5 to 0 eV": 0.55, "−0.3 to 0 eV": 0.44, "0 to 0.3 eV": 0.43, "0 to 1.5 eV": 0.35}, "shares_at_the_fermi_level_percent": {"Rh 4d": 34, "P 3p": 24, "La 5d": 18, "Pt 5d": 12, "La 4f": 4, "the rest": 9}, "states_at_the_fermi_level_per_eV_per_atom_of_its_element": {"La 5d": 0.4, "La 4f": 0.089, "Rh 4d": 0.5, "Pt 5d": 0.52, "P 3p": 0.27}}, "structure": {"cell": {"a": 4.231, "c": 9.608}, "sites": [["La", "2g", 0, 0.5, 0.2575], ["Rh", "1a", 0, 0, 0], ["Rh", "2g", 0, 0.5, 0.6086], ["Pt", "1b", 0.5, 0.5, 0], ["P", "1c", 0.5, 0.5, 0.5], ["P", "1d", 0, 0, 0.5], ["P", "2g", 0, 0.5, 0.8596]], "relaxed_in": "r²SCAN", "starting_structure": "a calculated one from the Alexandria database"}, "ground_state": {"method": "r²SCAN", "program": "our DFT code", "energy_above_hull_meV_per_atom": 39, "magnetic_order": "antiferromagnetic", "kind_of_order_is_decided_in_this_method": false}, "notes_on_the_results": {"notes": ["Part of La 5d lies far down, among the s bands, which pull its lower mark down to −9.5 eV, so that isn't given as a value.", "Within 1.5 eV of the Fermi level the density of states, per eV and atom and averaged over about 0.1 eV, is highest (0.69) at −1.35 eV. Within 1.5 eV of the Fermi level it is lowest (0.27) at +1.25 eV.", "The remaining notes are on the crystal's structure and ground state.", "The magnetic order is undecided, since the lowest states are too close to rank with confidence. DFT often gives a metal weak moments that the real one lacks, so this one's may not be real."]}, "run_times": {"this_property": ["Our DFT code, r²SCAN single point with density of states (20 atoms, 243 k-points, 1,024-point k-mesh for the density of states, spin-polarised): 1.9 min on 16 vCPUs (AMD EPYC)."]}}